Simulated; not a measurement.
{"formula": "USCl9", "space_group": "P2_12_12_1", "property": "magnetic ground state among collinear orders", "method": {"name": "r²SCAN+rVV10", "program": "dft", "known_error": "On compounds of Ce, Yb and the actinides in our tests, it told rightly whether a magnet has a net moment or is an antiferromagnet in 29 of 41, and gave moments to 30 of 43 that have no magnetic order. Its competing phases and elements may have used any of our builds. Put on one zero, their energies agreed within 0.13 meV per atom in nine of ten, but about one magnetic run in fifty ended in another state."}, "notes": ["The moments are spins alone, and a site's is that within a sphere whose radius is about 0.4 of its atom's shortest bond.", "A label such as Cl1 counts that element's sites, in the structure's order.", "The values with spin–orbit coupling rest on a further run, with no atom moved and the spins started along c. All the others leave it out. A small change in an actinide's spin doesn't show that the coupling matters little.", "A partly filled 5f shell has several states in r²SCAN, and a calculation can end in one that is up to 0.1 eV per atom above the lowest, with another gap and another ranking of the magnetic orders. In our tests against measurement, r²SCAN bound uranium's fluorides and chlorides too strongly, by 0.06 to 0.24 eV per atom, and most at its highest valences.", "The moments on uranium are the spins alone, without the orbital moment, which opposes the spin and is usually as large or larger. The real moments on uranium, and their order, may be quite different, or they may vanish.", "r²SCAN puts the filled 5f levels of uranium too high and the empty ones too low, so the real gap may be much wider than r²SCAN's, as it was by 1.5 to 2 eV in our tests of three dioxides.", "With spin–orbit coupling a gap in r²SCAN+rVV10 is usually too narrow, so it needn't be nearer the real one than the gap without."], "caution": "Some of these results are doubtful; see the notes after them.", "values": {"magnetic_order": "antiferromagnetic", "kind_of_order_is_decided_in_this_method": false, "net_moment_μB_per_formula_unit": 0.0, "site_moments_μB": {"U": [1.08, -1.08], "Cl1": [0.03, -0.03], "Cl3": [0.04, -0.04], "Cl4": [0.03, -0.03], "Cl6": [0.04, -0.04], "Cl7": [0.03, -0.03], "Cl9": [0.04, -0.04]}, "with_spin_orbit": {"sizes_of_spin_moments_μB": {"U": 0.99}}, "without_it_on_the_same_k_points": {"sizes_of_spin_moments_μB": {"U": 1.08}}, "list_of_orders": [{"order": "the ground state's order (spins opposed in none of the U–U pairs at 6.39 Å and all at 7.48 Å)", "energy_meV_per_magnetic_atom": -0.3}, {"order": "spins opposed in all of the U–U pairs at 6.39 Å and half at 7.48 Å", "energy_meV_per_magnetic_atom": -0.2}, {"order": "spins opposed in half of the U–U pairs at 6.39 Å and 1/4 at 7.48 Å", "energy_meV_per_magnetic_atom": -0.2}, {"order": "spins opposed in none of the U–U pairs at 6.39 Å and half at 7.48 Å", "energy_meV_per_magnetic_atom": -0.1}, {"order": "parallel spins", "energy_meV_per_magnetic_atom": 0}]}, "structure": {"cell": {"a": 10.474, "b": 10.515, "c": 11.207}, "sites": [["U", "4a", 0.0264, 0.0763, 0.014], ["S", "4a", 0.0721, 0.5473, 0.9148], ["Cl", "4a", 0.0226, 0.7762, 0.6039], ["Cl", "4a", 0.0737, 0.5343, 0.0925], ["Cl", "4a", 0.0693, 0.8767, 0.1333], ["Cl", "4a", 0.0941, 0.451, 0.6436], ["Cl", "4a", 0.104, 0.1098, 0.6204], ["Cl", "4a", 0.1412, 0.2038, 0.1684], ["Cl", "4a", 0.1809, 0.609, 0.3715], ["Cl", "4a", 0.1787, 0.7013, 0.883], ["Cl", "4a", 0.2291, 0.0422, 0.8982]], "relaxed_in": "r²SCAN+rVV10", "starting_structure": "a measured one from the Crystallography Open Database"}, "ground_state": {"method": "r²SCAN+rVV10", "program": "dft", "energy_above_hull_meV_per_atom": 0}, "notes_on_the_results": {"notes": ["By their coarse meshes of k-points, the list's energies can be several meV off.", "The lowest orders that were compared lie within 1 meV per magnetic atom of each other, so in this method the crystal would order only below about 10 K, if at all, unless other pairs of spins couple more strongly.", "The magnetic order is undecided, since the lowest states are too close to rank with confidence. One of them has a net moment of 1.0 μB per formula unit, and the values are for another. Spins are parallel out to 6.39 Å, and opposed in all of the U–U pairs at 7.48 Å and in all at 7.93 Å. The spins form alternating (001) layers, 5.6 Å apart. With its spins parallel, the net moment is 1.00 μB per formula unit, which counts the spin outside the spheres too.", "This is the lowest state found from 12 collinear starts. The list's distances and energies, per U, are from rougher runs with fewer k-points, on the structure relaxed from parallel spins. With the full k-points, and relaxed only where that promised a gain, this state lies 0.3 meV per U below parallel spins. Relaxing this order promised next to no gain, so its structure is the one to which the parallel start relaxed. In the rougher runs, an opposed order at −0.2 meV per U has a gap in r²SCAN+rVV10 that is 0.06 eV wider than parallel spins'. The list leaves out further states, from −0.1 up.", "The ground state's band edges weren't searched for again with spin–orbit coupling, so its gap with that may be too wide."]}}